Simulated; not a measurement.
{"formula": "Pd7CuP2", "space_group": "I4/mmm", "property": "plasma frequency and Fermi velocity", "method": {"name": "r²SCAN", "program": "The DFT code and BoltzTraP2 26.3.1", "known_error": "In our tests on 28 metals, its plasma frequencies missed the measured ones by 13% in the median and were mostly too high, most of all in the magnets Fe and FeSn, at 1.7 and 2.6 times the measured."}, "notes": ["BoltzTraP2 interpolated the bands from 918 irreducible k-points. The sums over the Fermi surface are at 300 K, without spin–orbit coupling. The plasma frequency is Drude's, unscreened. All electrons are taken to have one mean free path λ, which isn't calculated. Correlations that make electrons heavier are left out."], "values": {"plasma_frequency_eV": 4.5, "rms_fermi_velocity_1e5_m_per_s": 5.1, "resistivity_times_mean_free_path_1e-16_ohm_m2": 13.9, "lowest_plasma_frequency_eV": 4.33, "highest_plasma_frequency_eV": 4.84, "resistivity_times_mean_free_path_along_best_axis_1e-16_ohm_m2": 12.8, "resistivity_times_mean_free_path_along_worst_axis_1e-16_ohm_m2": 14.5}, "structure": {"cell": {"a": 3.92, "c": 19.231}, "sites": [["Pd", "2a", 0, 0, 0], ["Pd", "4d", 0, 0.5, 0.25], ["Pd", "8g", 0, 0.5, 0.1016], ["Cu", "2b", 0, 0, 0.5], ["P", "4e", 0, 0, 0.1696]], "relaxed_in": "r²SCAN", "starting_structure": "a calculated one from the Alexandria database"}, "ground_state": {"method": "r²SCAN", "program": "dft", "energy_above_hull_meV_per_atom": 53, "magnetic_order": "none"}, "notes_on_the_results": {"notes": ["The plasma frequency is 4.33 eV in the ab plane and 4.84 along c, with a root mean square of 4.50. On their own k-mesh, these sums have 0.44 states per eV and atom at the Fermi level.", "The resistivity times λ is 14.5 × 10⁻¹⁶ Ω m² in the ab plane and 12.8 along c, with a harmonic mean of 13.9."]}, "run_times": {"this_property": ["r²SCAN single point with band energies (10 atoms, 288 k-points, bands at 65 k-points): 17 s on 4 vCPUs (AMD EPYC).", "r²SCAN single point with band energies, 6 runs (10 atoms, 288 k-points): from 11 s (bands at 157 k-points) to 30 s (bands at 918 k-points) on 16 vCPUs (AMD EPYC), summing to 1.7 min.", "BoltzTraP2, band interpolation and Boltzmann transport, 4 runs (10 atoms, 6 bands): from 5 s (65 irreducible k-points) to 12 s (918 irreducible k-points) on 4 vCPUs (AMD EPYC), summing to 30 s.", "Together these used 30 vCPU-minutes."]}}